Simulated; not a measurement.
{"formula": "RbZn2(BO3)Cl2", "space_group": "R32", "property": "Seebeck coefficient against doping and temperature", "of": {"carriers": "electrons"}, "method": {"name": "Boltzmann equation at a constant relaxation time, on r²SCAN's bands with spin–orbit coupling", "program": "The DFT code and BoltzTraP2 26.3.1", "known_error": "In our only tests with gaps over 1 eV in r²SCAN, on three oxides and TiCoSb, whose gaps reach 2.2 eV, it fell short of all 14 measured coefficients, typically by a third. Our checks add no k-points between the lines that a note describes, so a value can occasionally be off by several times what they show, above all where many bands cross near an edge, as in a supercell."}, "notes": ["Each mass is that of one parabolic band with as many electrons and the same conductivity or Seebeck coefficient.", "The values without an axis are for grains of all orientations side by side.", "While one sign of carrier conducts, the coefficient depends on how the relaxation time changes with energy, and not on its length. The second set of values has scattering in proportion to the density of states, which in doped crystals missed measurements by more, nearly always falling short, and sometimes had the wrong sign.", "The highest power factor is sought among the dopings of 10¹⁷ to 10²¹ per cm³ that give the coefficient the carriers' own sign, and leave the Fermi level within 0.5 eV of the gap.", "Doping only moves the Fermi level in the static crystal's bands, which is crude at 10²¹ per cm³. Phonon drag and polarons are left out, and whether the crystal can be so doped or so heated isn't calculated.", "The remaining notes are on the crystal's structure and ground state.", "The gap in r²SCAN is typically 20 to 30% too narrow, by our tests."], "caution": "Some of these results are doubtful; see the notes after them.", "values": {"net_doping_per_cm3": [1e+18, 1e+19, 1e+20, 1e+21], "seebeck_coefficient_microvolt_per_K": {"300 K": [-403, -213, -68, null], "600 K": [-494, -298, -124, null], "900 K": [-547, -350, -166, null]}, "seebeck_coefficient_with_scattering_by_density_of_states_microvolt_per_K": {"300 K": [-358, -171, -43, null], "600 K": [-445, -251, -86, null], "900 K": [-496, -300, -120, null]}, "seebeck_coefficient_by_axis_microvolt_per_K": {"a": {"300 K": [-404, -213, -69, null], "600 K": [-494, -299, -125, null], "900 K": [-549, -352, -169, null]}, "c": {"300 K": [-403, -212, -67, null], "600 K": [-492, -296, -121, null], "900 K": [-541, -344, -157, null]}}, "conductivity_over_relaxation_time_1e18_per_ohm_m_s": {"300 K": [0.056, 0.55, 5.3, null], "600 K": [0.054, 0.54, 5.2, null], "900 K": [0.052, 0.52, 5.0, null]}, "conductivity_over_relaxation_time_by_axis_1e18_per_ohm_m_s": {"a": {"300 K": [0.057, 0.57, 5.4, null], "600 K": [0.055, 0.55, 5.3, null], "900 K": [0.054, 0.53, 5.2, null]}, "c": {"300 K": [0.053, 0.53, 5.0, null], "600 K": [0.051, 0.51, 4.8, null], "900 K": [0.048, 0.48, 4.6, null]}}, "fermi_level_above_the_conduction_band_bottom_eV": {"300 K": [-0.05, 0.01, 0.15, null], "600 K": [-0.17, -0.04, 0.13, null], "900 K": [-0.3, -0.12, 0.11, null]}, "conductivity_mass_in_electron_masses": {"300 K": [0.51, 0.51, 0.53, null], "600 K": [0.52, 0.53, 0.55, null], "900 K": [0.54, 0.55, 0.57, null]}, "seebeck_mass_in_electron_masses": {"300 K": [0.5, 0.5, 0.5, null], "600 K": [0.5, 0.5, 0.51, null], "900 K": [0.5, 0.5, 0.51, null]}, "highest_power_factor_over_relaxation_time_1e10_W_per_m_K2_s": {"300 K": 2.9, "600 K": 8.0, "900 K": 14}, "doping_at_that_power_factor_per_cm3": {"300 K": 3e+19, "600 K": 9e+19, "900 K": 1e+20}, "seebeck_coefficient_at_that_power_factor_microvolt_per_K": {"300 K": -135, "600 K": -134, "900 K": -142}, "gap_of_these_bands_eV": 4.37}, "structure": {"cell": {"a": 4.972, "c": 27.379}, "sites": [["Rb", "3a", 0, 0, 0], ["Zn", "6c", 0, 0, 0.1926], ["B", "3b", 0, 0, 0.5], ["O", "9e", 0.7236, 0, 0.5], ["Cl", "6c", 0, 0, 0.275]], "relaxed_in": "r²SCAN", "starting_structure": "a calculated one from the Open Quantum Materials Database"}, "ground_state": {"method": "r²SCAN", "program": "dft", "energy_above_hull_meV_per_atom": 0, "magnetic_order": "none"}, "notes_on_the_results": {"notes": ["The bands have a gap of 4.37 eV, against a gap of 4.37 eV without spin–orbit coupling.", "Within 0.3 eV of their bottom, the conduction bands have minima at Γ (one valley).", "The sums count the calculated bands' states within 1.2 eV of the band edges, with BoltzTraP2's limit on the Fermi function's argument (fd._FD_XMAX) set to 60. For the second set, our script finds the mean squared velocity at each energy in bins of 0.005 meV, on up to eight randomly shifted k-meshes.", "BoltzTraP2 interpolated the bands from 572 k-points that symmetry leaves distinct, and misses further points near the edges by about 1 meV. The crystal's lattice planes lie up to 9.1 Å apart, so each k-point near a band edge was put on a line of 16 across the zone, at right angles to those planes. As a check, the sums were repeated with lines of half as many, and with a Fourier series that is smoother from one line to the next, each time with other random shifts. That changes the given tables of Seebeck coefficients and conductivities by 1% or less, with a coefficient's size taken as at least 86 μV/K and at most 500.", "A null Seebeck coefficient at one doping is where the Fermi level would lie over 0.5 eV beyond the gap, which wasn't calculated."]}, "run_times": {"this_property": ["r²SCAN+SOC single point with band energies, 2 runs (9 atoms, 49 k-points): 12 s (bands at 32 k-points) and 23 s (bands at 111 k-points) on 16 vCPUs (AMD EPYC).", "r²SCAN+SOC single point with band energies (9 atoms, 49 k-points, bands at 12 k-points): 18 s on 4 vCPUs (AMD EPYC).", "r²SCAN+SOC single point with band energies, 2 runs (9 atoms, 49 k-points): 43 s (bands at 231 k-points) and 46 s (bands at 232 k-points) on 16 vCPUs (Intel Xeon).", "BoltzTraP2, band interpolation and Boltzmann transport, 3 runs (9 atoms, 16 bands): from 38 s to 43 s (both of those: 572 irreducible k-points) on 4 vCPUs (AMD EPYC), summing to 2.0 min.", "BoltzTraP2, band interpolation and search for valleys (9 atoms, 16 bands, 115 irreducible k-points): 2 s on 4 vCPUs (AMD EPYC).", "Together these used 42 vCPU-minutes."]}}